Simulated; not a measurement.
{"material": "amorphous Sb₃₁Ge₂₀S₄₉", "family": "infrared chalcogenide glasses", "design": {"base": "S", "second": "Sb", "second_percent": 31, "third": "Ge", "third_percent": 20, "fourth": null, "fourth_percent": 0}, "nominal_atomic_percent": {"Ge": 20.0, "S": 49.0, "Sb": 31.0}, "method": "One cell of this glass, which learned potentials quenched from the melt and DFT then relaxed. One cell's values scatter about the glass's. The melts were cooled under a load, which was chosen to bring six trial glasses near their measured densities. So fast a quench leaves more disorder than a real glass has, and the composition may really crystallise or unmix. VASP then calculated the cells in r²SCAN+rVV10 at one k-point, without spin. A cell counts as relaxed if no force is over 0.15 eV/Å. A learned potential proposes how the ions follow a strain or a field, and directions in which it slides are pinned. That can leave one cell's modulus a fifth too high. The moduli are Voigt's averages, an upper bound. Neighbours are counted within 0.4 Å of the sum of their covalent radii but not across four-membered rings, and their means are over the atoms. The mean bond length averages each kind of bond's median. The formation energy is from the elements' crystals and molecules, whose runs had their own cutoff and k-meshes, with no correction. The electrons' responses are plain r²SCAN's. The spectrum is of independent electrons on a finer mesh, with the empty bands raised by HSE06's shift. Tauc's line is fitted where α is 100,000 to 400,000 per cm. The index is at 1550 nm, from that spectrum alone. The index leaves out the defects' absorption, below the Tauc gap or under 0.25 eV in r²SCAN. A nearly gapless cell's index can be a fifth from the others'.", "check_against_measurements": {"summary": "Against measurements on chalcogenide films and glasses, this method's mean error, and its root-mean-square error in a change, were: density 3% low and 4% (32 cases, and 1 with no value); Young's modulus 14% low and 20% (32 cases); index 7% high and 11% (18 cases); dielectric constant κ 4% high and 24% (8 cases, and 2 with no value); Tauc gap 22% low and 29% (27 cases). Over amorphous materials of all sorts, they were 1% high and 2% for 50 bond lengths, and 1% high and 13% for 53 coordination numbers. Between like materials the Tauc gap did no better than predicting no change. There were too few cases to judge dielectric constant κ. No formation energy or thermal conductivity was compared.", "properties": {"density": {"bar": "met", "least_change_taken_as_resolved": "10%"}, "Young's modulus": {"bar": "missed, with an error in a change of 20%, against a bar of 13% and 44% for predicting no change", "least_change_taken_as_resolved": "22%"}, "refractive index": {"bar": "missed, with an error in a change of 11%, against a bar of 3.5% and 22% for predicting no change", "least_change_taken_as_resolved": "13%"}, "mean bond length": {"bar": "missed, with an error in a change of 2.7% among films, against a bar of 2% and 22% for predicting no change", "least_change_taken_as_resolved": "4%"}, "mean coordination number": {"bar": "missed, with an error in a change of 13% (15% among films), against a bar of 10% and 69% for predicting no change", "least_change_taken_as_resolved": "17%"}}, "failed": {"Tauc gap, between like materials": "an error in a change of 29%, against a bar of 9% and 24% for predicting no change"}}, "atoms_in_the_cell": {"Ge": 20, "S": 48, "Sb": 30}, "density_g_per_cm3": 4.106, "youngs_modulus_gpa": 24.261, "mean_coordination": 2.776, "mean_bond_length_angstrom": 2.471, "formation_energy_ev_per_atom": -0.152, "static_dielectric_constant": 17.243, "refractive_index": 3.221, "tauc_gap_ev": 1.152, "bulk_modulus_gpa": 19.024, "shear_modulus_gpa": 9.422, "electronic_dielectric_constant": 9.698, "hse06_gap_between_levels_at_gamma_ev": 0.954, "failures": [], "structure_from_the_learned_potential": {"cubic_cell_side_angstrom": 13.792, "positions_angstrom": {"Ge": [[9.629, 8.468, 5.81], [13.309, 0.275, 10.075], [13.765, 2.044, 6.235], [4.59, 13.47, 0.665], [2.969, 8.908, 1.102], [10.101, 1.602, 11.726], [7.525, 6.121, 7.008], [13.773, 8.289, 13.222], [13.734, 5.773, 8.59], [9.305, 9.332, 3.104], [10.048, 8.115, 13.255], [6.467, 11.447, 12.933], [1.702, 8.892, 9.03], [2.295, 11.672, 3.094], [2.622, 5.585, 13.783], [12.769, 2.611, 9.483], [3.904, 12.17, 7.303], [10.864, 1.184, 4.161], [6.688, 7.029, 13.197], [6.787, 3.086, 8.302]], "S": [[6.11, 12.053, 1.417], [11.954, 8.219, 6.263], [8.9, 6.279, 13.486], [0.972, 0.377, 7.272], [11.966, 0.129, 11.92], [11.957, 2.79, 7.353], [3.638, 9.945, 13.057], [9.826, 8.795, 11.16], [0.745, 9.172, 1.34], [1.129, 4.496, 1.256], [9.55, 0.706, 9.505], [8.637, 4.233, 7.933], [5.635, 11.554, 5.988], [4.957, 4.182, 7.608], [11.215, 3.478, 10.789], [4.505, 11.82, 9.428], [3.725, 6.887, 1.466], [1.421, 6.861, 12.276], [6.869, 6.797, 10.779], [7.086, 8.636, 3.124], [9.192, 9.81, 0.667], [1.315, 3.806, 5.961], [2.381, 12.399, 0.874], [8.898, 7.808, 8.101], [3.75, 9.962, 2.915], [9.851, 0.569, 6.02], [3.358, 1.368, 9.739], [0.764, 3.941, 9.607], [10.466, 3.361, 4.094], [5.217, 6.171, 4.516], [1.171, 7.098, 4.644], [11.978, 7.227, 0.193], [1.91, 6.781, 8.257], [5.056, 13.31, 12.306], [6.78, 2.64, 10.504], [12.444, 12.596, 8.565], [7.137, 3.241, 4.626], [12.496, 6.872, 10.184], [8.464, 12.765, 12.528], [11.971, 2.414, 0.807], [9.008, 11.375, 7.767], [6.639, 1.002, 7.481], [13.115, 1.033, 4.359], [9.109, 6.254, 5.093], [6.262, 4.817, 13.761], [5.198, 8.36, 7.987], [3.35, 13.359, 4.117], [13.483, 10.051, 11.913]], "Sb": [[0.208, 11.148, 4.758], [2.238, 10.164, 6.642], [10.147, 13.382, 2.088], [13.359, 3.838, 13.132], [2.277, 1.628, 3.191], [1.977, 13.494, 10.952], [1.74, 1.852, 12.905], [10.414, 11.977, 5.845], [4.884, 9.236, 5.688], [10.092, 3.756, 1.708], [10.509, 11.735, 13.263], [9.472, 6.488, 10.14], [6.049, 9.909, 9.734], [13.082, 8.473, 3.933], [10.332, 12.11, 9.718], [4.575, 2.155, 1.571], [12.833, 9.248, 9.638], [11.826, 5.551, 6.718], [7.03, 0.276, 9.832], [6.643, 1.125, 3.392], [13.595, 5.049, 4.433], [8.298, 1.527, 1.043], [3.773, 8.61, 10.964], [4.391, 4.044, 12.415], [4.836, 3.814, 5.091], [8.433, 11.79, 3.78], [3.375, 1.019, 7.314], [0.573, 0.32, 1.215], [7.327, 6.221, 3.241], [4.635, 5.896, 10.156]]}}, "structure_relaxed_by_dft": {"cubic_cell_side_angstrom": 13.902, "positions_angstrom": {"Ge": [[9.734, 8.603, 5.982], [13.367, 0.303, 10.104], [0.038, 2.105, 6.268], [4.705, 13.51, 0.563], [3.05, 8.826, 1.247], [10.224, 1.542, 11.794], [7.503, 6.289, 7.151], [0.014, 8.29, 13.382], [13.895, 5.932, 8.734], [9.44, 9.447, 3.228], [10.151, 8.059, 13.414], [6.499, 11.457, 12.915], [1.592, 9.234, 9.136], [2.403, 11.73, 2.985], [2.629, 5.563, 0.171], [12.932, 2.69, 9.577], [3.847, 12.266, 7.233], [10.846, 1.406, 4.084], [6.804, 7.075, 13.458], [6.777, 3.174, 8.348]], "S": [[6.285, 12.162, 1.315], [12.064, 8.276, 6.395], [9.015, 6.213, 13.648], [1.003, 0.391, 7.295], [12.061, 0.035, 11.936], [12.133, 2.864, 7.433], [4.143, 9.64, 13.393], [9.883, 8.818, 11.348], [0.829, 9.185, 1.372], [1.137, 4.345, 1.33], [9.571, 0.742, 9.565], [8.619, 4.336, 8.006], [5.422, 11.39, 5.872], [4.962, 4.243, 7.586], [11.333, 3.456, 10.918], [4.474, 11.914, 9.358], [3.651, 6.77, 1.771], [1.427, 6.763, 12.529], [6.937, 6.982, 11.001], [7.213, 8.791, 3.373], [9.232, 9.732, 0.725], [1.449, 3.834, 6.036], [2.505, 12.436, 0.775], [8.922, 7.997, 8.282], [3.905, 10.055, 2.929], [9.782, 0.86, 6.01], [3.367, 1.383, 9.748], [0.806, 4.059, 9.725], [10.574, 3.669, 3.909], [5.447, 6.226, 4.635], [1.147, 7.233, 4.761], [12.114, 7.213, 0.226], [1.881, 7.065, 8.414], [5.014, 13.294, 12.298], [6.756, 2.711, 10.551], [12.462, 12.845, 8.523], [7.252, 3.197, 4.577], [12.581, 6.974, 10.302], [8.455, 12.68, 12.322], [12.239, 2.246, 0.789], [9.084, 11.606, 7.682], [6.641, 1.082, 7.529], [13.185, 1.296, 4.375], [9.168, 6.366, 5.331], [6.335, 4.83, 0.053], [5.094, 8.335, 8.043], [3.31, 13.435, 4.12], [13.632, 10.072, 12.112]], "Sb": [[0.168, 11.354, 4.43], [1.788, 10.58, 6.716], [10.576, 13.387, 1.936], [13.528, 3.761, 13.247], [2.324, 1.605, 3.085], [1.96, 13.597, 10.892], [1.787, 1.778, 12.912], [10.531, 12.434, 5.867], [4.285, 9.199, 5.854], [10.282, 3.649, 1.49], [10.398, 11.59, 13.348], [9.479, 6.573, 10.251], [5.88, 9.89, 9.801], [13.115, 8.546, 4.055], [10.366, 12.236, 9.721], [4.701, 2.061, 1.513], [12.847, 9.359, 9.811], [11.996, 5.592, 6.863], [7.043, 0.343, 9.87], [6.769, 1.048, 3.371], [13.79, 5.104, 4.562], [8.517, 1.331, 1.013], [3.61, 8.649, 11.176], [4.442, 4.131, 12.642], [4.977, 3.861, 5.075], [8.698, 12.002, 3.679], [3.389, 1.052, 7.314], [0.645, 0.232, 1.131], [7.557, 6.364, 3.381], [4.714, 6.039, 10.436]]}}, "run_times": ["melt and quench on a learned NEP in LAMMPS, and an anneal on PET-MAD-S 1.6, 6 runs (98 to 102 atoms): 1,419 to 1,705 s each on 4 vCPUs (AMD EPYC).", "r²SCAN+rVV10 relaxation in VASP, 6 runs (98 to 102 atoms): 1,032 to 5,428 s each on 16 vCPUs (AMD EPYC, Intel Xeon).", "r²SCAN response to a field in VASP, 3 runs (98 to 102 atoms): 2,212 to 3,683 s each on 16 vCPUs (AMD EPYC).", "r²SCAN+rVV10 force constants in VASP, 3 runs (98 to 102 atoms): 479 to 720 s each on 16 vCPUs (AMD EPYC).", "r²SCAN+rVV10 elastic constants in VASP, 6 runs (98 to 102 atoms): 884 to 1,763 s each on 16 vCPUs (AMD EPYC).", "HSE06 levels in VASP, 4 runs (98 to 102 atoms): 166 to 223 s each on 16 vCPUs (AMD EPYC).", "r²SCAN optical spectrum in VASP, 4 runs (98 to 102 atoms): 369 to 754 s each on 16 vCPUs (AMD EPYC, Intel Xeon).", "r²SCAN response to a field in VASP, with no result: 8,094 s on 16 vCPUs (AMD EPYC)."]}